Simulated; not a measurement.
{"formula": "C8H8BrClO", "space_group": "P2_1/c", "property": "relaxed structure and formation energy", "method": {"name": "r²SCAN+rVV10", "program": "dft", "known_error": "On molecular and organic crystals with hydrogen in our tests, none with a Hubbard U, it put 14 formation energies 0.1 eV per atom below their measured enthalpies, and made volumes 5% too small, on average. Its competing phases and elements may have used any of our builds. Put on one zero, their energies agreed within 0.13 meV per atom in nine of ten, but about one magnetic run in fifty ended in another state."}, "notes": ["The hull is built from a list of measured and predicted phases of these elements, in the same method. Most of those were relaxed by a learned potential and then loosely by DFT, which in a few left the potential's cell as it was.", "The formation energy leaves out zero-point energy, which matters with so much hydrogen.", "The cohesive energy is relative to free atoms, and not to free molecules.", "An organic compound can lie far above the hull and still keep, since its bonds change only over high barriers.", "The groups are judged by their atoms' distances, and leave out bonds to metals.", "A label such as C1 counts that element's sites, in the structure's order.", "The formation energy is relative to graphite, H₂ molecules, O₂ molecules, solid Br₂ and Cl₂ molecules.", "Our list of phases has no other structure of this formula, so none was compared.", "In a crystal of molecules, the gap in r²SCAN+rVV10 was typically 35 to 45% narrower than by G₀W₀ in our tests."], "structure": {"cell": {"a": 8.827, "b": 9.508, "c": 10.072, "beta": 96.23}, "sites": [["C", "4e", 0.0102, 0.1742, 0.4091], ["C", "4e", 0.0257, 0.067, 0.3186], ["C", "4e", 0.1264, 0.2, 0.5108], ["C", "4e", 0.1549, 0.5178, 0.8297], ["C", "4e", 0.2574, 0.117, 0.5214], ["C", "4e", 0.2704, 0.007, 0.4313], ["C", "4e", 0.3721, 0.2426, 0.1984], ["C", "4e", 0.474, 0.719, 0.2272], ["H", "4e", 0.0926, 0.7372, 0.0971], ["H", "4e", 0.1113, 0.2164, 0.0808], ["H", "4e", 0.1649, 0.6022, 0.7591], ["H", "4e", 0.284, 0.2445, 0.766], ["H", "4e", 0.3452, 0.1497, 0.1358], ["H", "4e", 0.3724, 0.5575, 0.9405], ["H", "4e", 0.3836, 0.725, 0.2923], ["H", "4e", 0.4691, 0.6184, 0.1755], ["O", "4e", 0.3779, 0.1362, 0.6158], ["Br", "4e", 0.4262, 0.6372, 0.5885], ["Cl", "4e", 0.1187, 0.5372, 0.3108]], "relaxed_in": "r²SCAN+rVV10", "before_relaxation": {"source": "a measured one from the Crystallography Open Database", "space_group": "P2_1/c", "cell": {"a": 9.068, "b": 9.781, "c": 10.238, "beta": 98.01}, "sites": [["C", "4e", 0.0111, 0.1664, 0.4052], ["C", "4e", 0.02, 0.0682, 0.3151], ["C", "4e", 0.1241, 0.1969, 0.5054], ["C", "4e", 0.1567, 0.5088, 0.8324], ["C", "4e", 0.2602, 0.1144, 0.5161], ["C", "4e", 0.2624, 0.0137, 0.4267], ["C", "4e", 0.372, 0.247, 0.1918], ["C", "4e", 0.4794, 0.7276, 0.2334], ["H", "4e", 0.0765, 0.7168, 0.1003], ["H", "4e", 0.1144, 0.2325, 0.0644], ["H", "4e", 0.1688, 0.578, 0.7724], ["H", "4e", 0.2995, 0.2411, 0.7522], ["H", "4e", 0.3443, 0.1667, 0.1383], ["H", "4e", 0.3455, 0.543, 0.9339], ["H", "4e", 0.4067, 0.7292, 0.2944], ["H", "4e", 0.4753, 0.6379, 0.1927], ["O", "4e", 0.372, 0.1364, 0.6096], ["Br", "4e", 0.4231, 0.6356, 0.596], ["Cl", "4e", 0.1214, 0.5414, 0.3126]]}}, "values": {"formation_energy_eV_per_atom": -0.153, "energy_above_hull_meV_per_atom": 199, "cohesive_energy_eV_per_atom": 4.68, "band_gap_eV": 3.55, "gap_is_direct": true, "least_direct_gap_eV": 3.55, "density_g_per_cm3": 1.86, "volume_Å3_per_atom": 11.06, "magnetic_order": "none", "covalent_groups_of_non_metals_per_formula_unit": {"C8H8BrClO": 1}, "dimensions_of_bonding": 0, "is_polar": false, "nearest_neighbours_Å": {"C–H": 1.08, "C–O": 1.36, "C–C": 1.38, "C–Cl": 1.74, "C–Br": 1.97}, "neighbours": {"C1, C3, C4 and C6": "1 H at 1.08 Å and 2 C at 1.38 to 1.40 Å (C–C–C 120°)", "C2": "2 C at 1.38 and 1.39 Å (121° apart) and 1 Cl at 1.74 Å", "C5": "1 O at 1.36 Å and 2 C at 1.39 and 1.40 Å", "C7": "2 H at 1.09 and 1.10 Å (109° apart), 1 O at 1.43 Å and 1 C at 1.50 Å (O–C–C 109°)", "C8": "2 H at 1.09 Å (110° apart), 1 C at 1.50 Å and 1 Br at 1.97 Å (C–C–Br 111°)", "H1, H2, H3, H4, H5, H6, H7 and H8": "1 C at 1.08 to 1.10 Å", "O": "2 C at 1.36 and 1.43 Å (116° apart)", "Br": "1 C at 1.97 Å", "Cl": "1 C at 1.74 Å"}, "lowest_mixture_of_other_formulas": [{"formula": "C", "share_of_atoms": 0.368}, {"formula": "CH4", "space_group": "I-43m", "share_of_atoms": 0.263, "formation_energy_eV_per_atom": -0.258, "structure_is_from": "the Materials Project"}, {"formula": "(H3O)Br", "space_group": "R3m", "share_of_atoms": 0.263, "formation_energy_eV_per_atom": -0.827, "structure_is_from": "the Materials Project"}, {"formula": "HCl", "space_group": "Cmc2_1", "share_of_atoms": 0.105, "formation_energy_eV_per_atom": -0.632, "structure_is_from": "the Materials Project"}], "energy_above_that_mixture_meV_per_atom": 199}, "measured": ["Measured at 294 K: a = 9.068 Å, b = 9.781 Å, c = 10.238 Å and β = 98.01° (Yang et al., Acta Crystallographica E, 2008; COD 2220234). The relaxed volume is 6.5% smaller. In the measured cell, the relaxed fractional coordinates put every atom but H within 0.12 Å of its measured place, and every H within 0.29 Å. A measured place of H is often rough, above all where it was found with X-rays, which hardly see H and put it too near the atom that it is bonded to. One C atom's nearest O in the measured crystal lies at 1.31 Å, and in the relaxed one those two lie 1.36 Å apart. Either the calculation or the measurement may be at fault, since published coordinates are often much less sure than the cell."], "notes_on_the_results": {"notes": ["DFT reaches this structure both by itself and after a learned potential has taken the relaxation's first steps. No distortion of lower symmetry was looked for, except any that an order of spins or orbitals brings, so the crystal may be unstable against one.", "Its volume ends 7% smaller than in the measured structure from which it began. The calculation leaves out thermal and zero-point expansion.", "The strongest bonds, judged by their lengths, form separate C₈H₈OBrCl groups, and the shortest contact between those is H–H at 2.28 Å. Between atoms other than H it is C–C at 3.42 Å.", "No moments survive from a start with parallel spins.", "The band gap is direct, at Γ."]}, "run_times": {"relaxation_and_ground_state": ["The learned potential PET-MAD, first guess at the structure, which DFT may not use (76 atoms): 20 s on 4 vCPUs (AMD EPYC).", "r²SCAN+rVV10 single point, 2 runs (76 atoms, 12 k-points, spin-polarised): 18 to 24 s each on 16 vCPUs (Intel Xeon).", "r²SCAN+rVV10 relaxation, 4 runs (76 atoms): from 26 s (8 k-points, 7 steps) to 51 s (12 k-points, 14 steps) on 16 vCPUs (Intel Xeon), summing to 2.5 min.", "r²SCAN+rVV10 single point with band energies, 2 runs (76 atoms, 12 k-points): 11 s (bands at 5 k-points) and 38 s (bands at 49 k-points) on 16 vCPUs (Intel Xeon).", "Together these used 66 vCPU-minutes."]}}